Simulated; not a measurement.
{"formula": "Ca2Cr(PO4)2·2H2O", "space_group": "P-1", "property": "Bader charges", "method": {"name": "r²SCAN+U (U = 1 eV on Cr), with Bader's analysis of the density", "program": "our DFT code", "known_error": "In our tests on over 100 crystals, our DFT code's and VASP's mean charges of an element differed by 0.01 e in the median, and by about 0.3 e at most, in perchlorates, where our DFT code's match a calculation with all the electrons."}, "notes": ["Sites are numbered by element in the order of the structure's list, and are given only where an element's atoms differ by 0.05 e or more.", "A Bader charge is not an oxidation state: in a salt it's usually smaller, and in an alloy it also counts how the atoms share the space.", "Our own script averages the atoms' charges, and gives any maximum of the density on a bond between two like atoms of a non-metal or metalloid to those atoms.", "The remaining notes are on the crystal's structure and ground state.", "In our tests on oxides, the gap in r²SCAN with a U missed measured ones by 0.5 eV on average, and was about as often too wide as too narrow.", "r²SCAN+U can choose the wrong magnetic order, or give one to a crystal that really has none."], "caution": "The crystal's structure or ground state is in some doubt; see the notes after the results.", "values": {"mean_charges_e": {"Ca": 1.66, "Cr": 1.54, "H": 0.65, "P": 3.86, "O": -1.52}, "charges_of_unlike_sites_e": {"O1": -1.31, "O2": -1.59, "O3": -1.57, "O4": -1.56, "O5": -1.56}, "mean_basin_volumes_Å3": {"Ca": 11.7, "Cr": 10.7, "H": 1.5, "P": 2.8, "O": 14.7}}, "structure": {"cell": {"a": 5.593, "b": 5.831, "c": 6.588, "alpha": 87.63, "beta": 74.4, "gamma": 69.23}, "sites": [["Ca", "2i", 0.327, 0.4016, 0.7656], ["Cr", "1a", 0, 0, 0], ["H", "2i", 0.0844, 0.7223, 0.3289], ["H", "2i", 0.1937, 0.0676, 0.5718], ["P", "2i", 0.3591, 0.2522, 0.2355], ["O", "2i", 0.0675, 0.1528, 0.7094], ["O", "2i", 0.1365, 0.3301, 0.1228], ["O", "2i", 0.3093, 0.4568, 0.4021], ["O", "2i", 0.3833, 0.0059, 0.3323], ["O", "2i", 0.3778, 0.7579, 0.9307]], "relaxed_in": "r²SCAN+U (U = 1 eV on Cr)", "starting_structure": "a calculated one from the Open Quantum Materials Database"}, "ground_state": {"method": "r²SCAN+U", "program": "our DFT code", "energy_above_hull_meV_per_atom": 24, "magnetic_order": "ferromagnetic", "kind_of_order_is_decided_in_this_method": false}, "notes_on_the_results": {"notes": ["The remaining notes are on the crystal's structure and ground state.", "The magnetic order is undecided, since the lowest states are too close to rank with confidence."]}, "run_times": {"this_property": ["Our DFT code, r²SCAN+U single point with Bader charges (19 atoms, 288 k-points, spin-polarised): 73 s on 16 vCPUs (Intel Xeon)."]}}